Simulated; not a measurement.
{"formula": "KBa4Sb3O", "space_group": "I4/mcm", "property": "lattice thermal conductivity", "of": {"temperature_K": 600}, "method": {"name": "the phonons' Boltzmann equation with three-phonon, four-phonon and isotope scattering, and wave-like tunnelling between branches, on forces from r²SCAN+rVV10", "program": "The DFT code, phono3py 4.13 and FourPhonon 1.3, with our own scripts for the force constants", "known_error": "In our test of r²SCAN near 300 K on 7 crystals with such strongly damped phonons, it was typically a factor of 1.4 from the measured value, and mostly too low."}, "notes": ["The crystal is taken as perfectly ordered, and any mixing of its elements on one kind of site, as in a solid solution, would usually lower the conductivity, and greatly if their masses differ widely.", "The conductivity is a mean over directions, for the perfect lattice as it is at 0 K, whether or not that survives to this temperature.", "The force constants were fitted to the forces in 66 randomly displaced supercells, with Born charges found by perturbation theory with r²SCAN.", "The strongest bonds set the cubic forces' share, which says little of a loosely held atom.", "The carriers' medians are weighted by the heat that each mode carries, and that of the free path needn't be the product of the other two. These medians follow whichever modes still carry the heat, so more scattering can raise them.", "Branches are counted from the lowest at each wavevector.", "The phonons' mesh has 490 wavevectors, and a listed mode's share of the heat is that of all its equivalent wavevectors together. The modes nearest Γ also stand for the longer waves that the mesh misses, so their shares, and those of the lowest frequencies, depend on the mesh. The four-phonon rates are sampled at random, so the lifetime and share of a mode that is scattered mostly that way can be far off.", "Tunnelling between branches is in the conductivity, and is left out of the shares of the heat and of the medians.", "An element's sites are numbered in the order in which the structure lists them.", "Wavevectors q are in the reciprocal axes of the conventional cell.", "The values leave out spin–orbit coupling.", "The remaining notes are on the crystal's structure and ground state.", "The gap in r²SCAN+rVV10 is typically 20 to 30% too narrow, by our tests."], "caution": "Some of these results are doubtful; see the notes after them.", "structure": {"cell": {"a": 8.839, "c": 16.552}, "sites": [["K", "4c", 0, 0, 0], ["Ba", "16l", 0.159, 0.659, 0.1546], ["Sb", "4a", 0, 0, 0.25], ["Sb", "8h", 0.3843, 0.8843, 0], ["O", "4b", 0, 0.5, 0.25]], "relaxed_in": "r²SCAN+rVV10", "starting_structure": "a calculated one from the Materials Project"}, "values": {"conductivity_W_per_m_K": 0.66, "conductivity_by_axis_W_per_m_K": {"a": 0.63, "b": 0.63, "c": 0.73}, "isotopically_pure_conductivity_W_per_m_K": 0.67, "conductivity_in_100_nm_grains_W_per_m_K": 0.55, "conductivity_by_axis_within_one_100_nm_grain_W_per_m_K": {"a": 0.53, "b": 0.53, "c": 0.61}, "frequency_below_which_heat_is_carried_in_100_nm_grains_cm-1": {"50%": 32, "90%": 101}, "percent_of_heat_by_the_lowest_three_branches_in_100_nm_grains": 62, "lattice_thermal_diffusivity_mm2_per_s": 0.58, "isochoric_heat_capacity_MJ_per_m3_K": 1.14, "heat_carriers": {"median_free_path_nm": 13, "median_speed_km_per_s": 1.8, "median_lifetime_ps": 7.1, "percent_of_heat_capacity_that_carries_half_the_heat": 0.81}, "frequency_below_which_heat_is_carried_cm-1": {"50%": 27, "90%": 90}, "percent_of_heat_by_frequency_cm-1": {"0 to 20": 33, "20 to 40": 36, "40 to 60": 11, "60 to 80": 7, "80 to 100": 5, "100 to 120": 3, "120 to 140": 1, "over 140": 4}, "percent_of_heat_by_branch": {"1": 23, "2": 24, "3": 22, "4": 1, "5": 1, "6": 2, "7 to 54": 26}, "modes_that_carry_the_most_heat": [{"branch": 3, "at": "q = (1/7, 0, 0)", "equivalent_wavevectors": 4, "frequency_cm-1": 18, "speed_km_per_s": 3.3, "lifetime_ps": 19, "percent_of_heat": 4.2}, {"branch": 3, "at": "q = (1/7, 0, 1/5)", "equivalent_wavevectors": 8, "frequency_cm-1": 22, "speed_km_per_s": 3.2, "lifetime_ps": 13, "percent_of_heat": 4.1}, {"branch": 1, "at": "q = (1/7, 0, 1/5)", "equivalent_wavevectors": 8, "frequency_cm-1": 13, "speed_km_per_s": 1.9, "lifetime_ps": 31, "percent_of_heat": 3.3}, {"branch": 3, "at": "q = (0, 0, 1/5)", "equivalent_wavevectors": 2, "frequency_cm-1": 13, "speed_km_per_s": 3.2, "lifetime_ps": 48, "percent_of_heat": 3.2}, {"branch": 2, "at": "q = (1/7, 0, 0)", "equivalent_wavevectors": 4, "frequency_cm-1": 11, "speed_km_per_s": 2.0, "lifetime_ps": 38, "percent_of_heat": 3.0}, {"branch": 2, "at": "q = (1/7, 0, 1/5)", "equivalent_wavevectors": 8, "frequency_cm-1": 13, "speed_km_per_s": 1.9, "lifetime_ps": 22, "percent_of_heat": 2.5}, {"branch": 3, "at": "q = (1/7, 1/7, 1/5)", "equivalent_wavevectors": 8, "frequency_cm-1": 28, "speed_km_per_s": 3.0, "lifetime_ps": 8.9, "percent_of_heat": 2.3}, {"branch": 1, "at": "q = (1/7, 0, 0)", "equivalent_wavevectors": 4, "frequency_cm-1": 10, "speed_km_per_s": 1.8, "lifetime_ps": 34, "percent_of_heat": 2.2}], "heat_capacity_weighted_anharmonic_linewidth_percent_of_frequency": 4.7, "that_linewidth_without_four_phonon_scattering_percent": 2.0, "cubic_forces_at_classical_thermal_displacements_percent_of_harmonic": 30, "four_phonon_percent_of_heat_carrying_phonons_scattering": 21, "tunnelling_percent_of_conductivity": 20}, "ground_state": {"method": "r²SCAN+rVV10", "program": "dft", "energy_above_hull_meV_per_atom": 0, "magnetic_order": "none"}, "notes_on_the_results": {"notes": ["The conductivity would be 55% higher without four-phonon scattering, and unchanged in the relaxation-time approximation. The rise without four-phonon scattering is more than those collisions' share suggests, partly since it rests on modes with little other scattering, which are sampled coarsely.", "Our own correction for the longest sound waves, which phono3py's mesh samples poorly, gives 11% of the conductivity.", "The grains' walls are taken to scatter every phonon. The conductivity in grains includes 0.13 W/(m K) of tunnelling, which was calculated again with the walls' scattering added to the modes' widths. The values by axis within one grain include tunnelling.", "Tunnelling isn't calculated again for the mean values without four-phonon scattering and with one isotope of each element, but is held at 0.13 W/(m K).", "By the fitted force constants, the lowest optical mode at Γ is 50 cm⁻¹, with 86% of its kinetic energy on Ba; and the lowest mode of the waves that double the cell, at the zone-boundary point q = (0, 0, 1), is 35 cm⁻¹, with 39% of its kinetic energy on Ba, 39% on K and 22% on Sb (22% on Sb1). Under 40 cm⁻¹ the fit can be off by tens of cm⁻¹, and can hide a weak instability. A mode can be low because its atoms are heavy, so these shares needn't show which atom is held most loosely.", "At 600 K its phonons are strongly damped. Heat then also shifts their frequencies, which is left out, and can change the value by a third or more.", "A separate calculation of its harmonic spectrum, by frozen waves, found no imaginary mode at its own wavevectors."]}, "run_times": {"this_property": ["Drawing of randomly displaced supercells: 1 s on 4 vCPUs (AMD EPYC).", "r²SCAN+rVV10 single point, 70 runs: from 7 s (54 atoms, 2 k-points) to 1.7 min (90 atoms, 12 k-points) on 16 vCPUs (AMD EPYC), summing to 28 min.", "r²SCAN DFPT permittivity and Born charges with their ground state (18 atoms, 36 k-points, further k-points of its own for the field's response): 35 s on 16 vCPUs (AMD EPYC).", "phono3py and FourPhonon, phonon Boltzmann transport with three-phonon scattering and randomly sampled four-phonon processes, after a fit of force constants to given forces (18 atoms, 490 three-phonon q-points): 5.6 min on 16 vCPUs (AMD EPYC).", "Together these used 9.2 vCPU-hours."]}}